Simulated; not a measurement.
{"formula": "Zr4Co", "space_group": "I4/m", "property": "magnetic ground state among collinear orders", "method": {"name": "r²SCAN", "program": "dft", "known_error": "On metals of V to Ni other than oxides and halides in our tests, it told rightly whether a magnet has a net moment or is an antiferromagnet in 82 of 96, made strong magnets' net moments 14% too large on average, and gave moments to 13 of 22 that have no magnetic order. Its competing phases and elements may have used any of our builds. Put on one zero, their energies agreed within 0.13 meV per atom in nine of ten, but about one magnetic run in fifty ended in another state."}, "notes": ["The moments are spins alone, and a site's is that within a sphere whose radius is about 0.4 of its atom's shortest bond.", "The polarisation is averaged over about 0.1 eV.", "Moments that are too large can reverse the polarisation's sign, as they do in iron.", "r²SCAN puts the magnetic metals Cr, Fe and Co too low in energy beside many of their compounds, so one that has been made can seem unstable, most of all where that element is among its competing phases.", "In our tests r²SCAN made most magnetic metals' net moments too large, a few by over half. A weak moment can be several times too large, and even a large one may not be real."], "caution": "Some of these results are doubtful; see the notes after them.", "values": {"magnetic_order": "ferromagnetic", "kind_of_order_is_decided_in_this_method": false, "net_moment_μB_per_formula_unit": 1.37, "magnetisation_T": 0.15, "site_moments_μB": {"Co": 1.53}, "spin_polarisation_at_fermi_level_percent": 7, "list_of_orders": [{"order": "parallel spins", "energy_meV_per_magnetic_atom": 0}, {"order": "spins opposed in none of the Co–Co pairs at 3.26 Å and 1/4 at 5.85 Å", "energy_meV_per_magnetic_atom": 8.5}, {"order": "spins opposed in none of the Co–Co pairs at 3.26 Å and half at 5.85 Å", "energy_meV_per_magnetic_atom": 19.5}, {"order": "spins opposed in none of the Co–Co pairs at 3.26 Å and all at 5.85 Å", "energy_meV_per_magnetic_atom": 44}, {"order": "spins opposed in all of the Co–Co pairs at 3.26 Å and half at 5.85 Å", "energy_meV_per_magnetic_atom": 65}]}, "structure": {"cell": {"a": 7.945, "c": 3.256}, "sites": [["Zr", "8h", 0.2277, 0.418, 0], ["Co", "2a", 0, 0, 0]], "relaxed_in": "r²SCAN", "starting_structure": "a calculated one from the Alexandria database"}, "ground_state": {"method": "r²SCAN", "program": "dft", "energy_above_hull_meV_per_atom": 50}, "notes_on_the_results": {"notes": ["By their coarse meshes of k-points, the list's energies can be several meV off.", "The magnetic order is undecided, since the lowest states are too close to rank with confidence. One of them has opposed spins and no net moment, and the values are for another.", "This is the lowest state found from eight collinear starts. The list's distances and energies, per Co, are from rougher runs with fewer k-points, on the structure relaxed from parallel spins. With the two compared states relaxed and with the full k-points, the best other state lies 3.3 meV per Co higher. The list leaves out further states, from +58 up.", "The best other state, which lay at +8.5 meV per Co in the rougher runs, has relaxed into a structure that differs from the ground state's by a strain of up to 1.6% and shifts of up to 0.06 Å. A start with parallel spins that is relaxed from there reaches no clearly lower form."]}}